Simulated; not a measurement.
{"formula": "AgBiMo2O8", "space_group": "I-4m2", "property": "second-order optical susceptibility", "method": {"name": "r²SCAN perturbation theory to third order, for the electrons at low frequency with the ions held", "program": "The DFT code, with our own scripts for the figures over directions", "known_error": "In our tests on 17 crystals with gaps over 1.5 eV in r²SCAN, a main entry was typically 15% from the one measured with infrared light and at worst 3 times it, in NaNO₂, and small entries were far rougher."}, "notes": ["The response has local fields but no excitons, and keeps r²SCAN's own gap, which is about 2.3 eV on its k-mesh, though a mesh can miss the band edges.", "d is half of χ⁽²⁾, in Voigt's notation with x, y and z along a, b and c. Symmetry, and Kleinman's at low frequency, gives the entries that aren't listed, and all change sign in the inverted crystal.", "A powder's d is Kurtz and Perry's root mean square over orientations, which ignores phase matching. The largest d is a size, without its sign.", "The tests that give the known error had no compound of Bi.", "The values leave out spin–orbit coupling.", "The remaining notes are on the crystal's structure and ground state.", "r²SCAN puts Cu's and Ag's filled d levels too high, so such a compound's gap is typically 0.8 to 1.5 eV too narrow, and can close.", "With spin–orbit coupling a gap in r²SCAN is usually too narrow, so it needn't be nearer the real one than the gap without."], "caution": "Some of these results are doubtful; see the notes after them.", "values": {"powder_d_pm_per_V": 6.76, "largest_d_with_pump_and_harmonic_polarised_alike_pm_per_V": 9.24, "light_polarised_for_that_d": "at θ = 55° from z and φ = 0° from x", "d_pm_per_V": {"d31": -8.0}, "refractive_indices_for_light_polarised": {"across c": 2.059, "along c": 2.255}, "miller_ratio_pm_per_V": 0.155}, "structure": {"cell": {"a": 7.449, "c": 6.644}, "sites": [["Ag", "2a", 0, 0, 0], ["Bi", "2c", 0, 0.5, 0.25], ["Mo", "2b", 0, 0, 0.5], ["Mo", "2d", 0, 0.5, 0.75], ["O", "8i", 0.1946, 0, 0.6519], ["O", "8i", 0.3165, 0, 0.0795]], "relaxed_in": "r²SCAN", "starting_structure": "a calculated one from the Alexandria database"}, "ground_state": {"method": "r²SCAN", "program": "dft", "energy_above_hull_meV_per_atom": 61, "magnetic_order": "none"}, "notes_on_the_results": {"notes": ["Miller's ratio is the powder's d over the cube of the mean linear susceptibility. The run bounds its own numerical error at 0.01 pm/V in an entry of d.", "A polar vibration, at 19i cm⁻¹, is too near zero to tell whether the crystal would distort.", "The remaining notes are on the crystal's structure and ground state.", "The crystal lies 61 meV per atom above another structure of this formula, one from OQMD in space group I-4."]}, "run_times": {"this_property": ["r²SCAN DFPT Raman tensors and χ⁽²⁾ with their ground state (12 atoms, 4×4×4 k-mesh, further k-points of its own for the field's response): 71 s on 16 vCPUs (Intel Xeon)."]}}